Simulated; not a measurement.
{"formula": "ScMgPd2", "space_group": "P4/mmm", "property": "electron–phonon coupling and superconductivity", "method": {"name": "Harmonic phonons and their coupling to the electrons by linear response in r²SCAN, without spin–orbit coupling, and then the isotropic Eliashberg equations, with an assumed μ* of 0.13, the conventional value (arXiv:cond-mat/9604124), which we take at the phonons' root mean square energy", "program": "dft", "known_error": "In our tests on 39 superconductors it gave 0.3 to 5.5 times the measured transition temperature, and typically 1.3 times, on 20 its λ was typically 1.5 times the value inferred from experiment, and a few metals that hardly superconduct, or don't, got transitions of up to 12 K."}, "notes": ["The mesh of phonons stands for a supercell 12 Å wide. The electrons' smearing of 0.4 eV, with which the phonons were calculated, can hide a weak charge-density wave. For the sums over the Fermi surface, the phonons and their coupling were interpolated onto a much denser mesh.", "A transition temperature of zero means that none was found down to 0.1 K."], "structure": {"cell": {"a": 3.263, "c": 6.339}, "sites": [["Sc", "1a", 0, 0, 0], ["Mg", "1b", 0, 0, 0.5], ["Pd", "2h", 0.5, 0.5, 0.2529]], "relaxed_in": "r²SCAN", "starting_structure": "a calculated one from the Alexandria database"}, "values": {"electron_phonon_coupling_lambda": 0.24, "lambda_by_the_element_that_moves": {"Sc": 0.04, "Mg": 0.03, "Pd": 0.17}, "three_lowest_branches_share_of_lambda_percent": 52, "most_strongly_coupled_share_of_the_zone_that_gives_half_of_lambda_percent": 36, "superconducting_temperature_K": 0.0, "superconducting_temperature_at_other_mu_star_K": {"0.10": 0, "0.16": 0}, "superconducting_temperature_anisotropic_K": 0.0, "sommerfeld_coefficient_with_phonon_enhancement_mJ_per_K2_per_mol_of_formula_units": 4.9, "states_of_both_spins_at_fermi_level_per_eV_per_atom": 0.42, "plasma_energy_eV": 6.2, "root_mean_square_fermi_speed_1e6_m_per_s": 0.78, "coupling_weighted_logarithmic_mean_phonon_energy_meV": 11, "coupling_weighted_root_mean_square_phonon_energy_meV": 16, "lambda_times_mean_square_phonon_energy_meV2": 63, "phonon_energy_below_which_half_of_lambda_lies_meV": 11, "highest_phonon_energy_meV": 38}, "ground_state": {"method": "r²SCAN", "program": "dft", "energy_above_hull_meV_per_atom": 0, "magnetic_order": "none"}, "notes_on_the_results": {"notes": ["With an eighth of the points on the mesh for the Fermi surface, λ comes out 1% higher. The full mesh's density of states is within 3% of the converged one. The phonons' own mesh wasn't refined. At q = (0, 0, 0.5), q = (0.5, 0, 0), q = (0.5, 0, 0.5) and q = (0.5, 0.5, 0) in the reciprocal axes of the cell that is given, where a distortion would double the primitive cell, the phonons are merely interpolated, so an instability there could be missed."]}, "run_times": {"this_property": ["r²SCAN single point (4 atoms, 128 k-points): 4 s on 4 vCPUs (AMD EPYC).", "r²SCAN relaxation (4 atoms, 512 k-points, 3 steps): 7 s on 4 vCPUs (Intel Xeon).", "r²SCAN relaxation (4 atoms, 3,150 k-points, 2 steps): 8 s on 16 vCPUs (Intel Xeon).", "r²SCAN DFPT electron–phonon coupling with its ground state, Boltzmann resistivity and Eliashberg equations (4 atoms, 486 k-points, 18-point q-mesh, 18,000-point fine k- and q-mesh): 21 min on 16 vCPUs (Intel Xeon).", "Together these used 5.8 vCPU-hours."]}}